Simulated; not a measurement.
{"film": "amorphous InGaZnO₄ of low density (5.53 g/cm³)", "defect": "one added H", "method": "Plane-wave PAW DFT in VASP 6.6.1, with the potentials In_d, Ga_d_GW, Zn, O and H, at 450 eV, in a periodic amorphous cell of about 72 metal atoms, made self-consistent at the one k-point (¼, ¼, ¼). Each run begins with a rough one in PBEsol, which in a charged cell gives a BRMIX warning, as it starts from neutral atoms. Every run is a single point at a structure that r²SCAN relaxed in our DFT code, in a cell that a learned potential had quenched. A defect's structure is a minimum from a search about one site. It needn't be the lowest there, nor its charge the stable one. The cell has one defect for about 100 O, and a uniform background cancels any charge. Its O are matched to the perfect film's by the least movement, which also names any vacant site, and a distance from the defect is from the nearest of that site and its H. r²SCAN and LAK are meta-GGAs, and HSE06 is a screened hybrid. A shift is a core electron's binding energy, as XPS sees it, less its element's mean in the perfect cell. An initial-state shift has no hole, and is that of the depth of r²SCAN's 1s level, for the metals too. A shift with the hole comes from the cost in total energy of taking an electron from one atom's O 1s, In 3d, Ga 2p or Zn 2p shell and out of the cell, while the valence electrons relax, without spin, and the atoms and the other core electrons are held. That cost less the 1s level's depth is set against its mean over eight O, or two atoms of that metal, drawn at random from the perfect cell, and the difference is added to the initial-state shift. A defect's cell is aligned with the perfect one on the levels of the half of the atoms that lie furthest from the defect. The atoms described are any hydroxyl's O, the nearest metal to any H on metal and, where electrons are trapped, the nearby metal or pair of metals whose spheres gain most s electrons in r²SCAN. Beside an H, those must also match the metals that hold the electrons in our DFT code. If that leaves no O or no metal, the most changed one is added, which is that within 4 Å whose 1s level the defect moves most, up or down. In, Ga and Zn count as bonded to O within 2.65, 2.35 and 2.5 Å, and to H within 2.45, 2.2 and 2.25, and H to O within 1.3.", "film's_making": "The film is modelled by 8 cubic, periodic and stoichiometric cells of 168 atoms, with no surface and no hydrogen of their own. A learned potential cooled each from a melt, at 10 K/ps from 1,900 to 700 K, in a swollen box that it then released, which left it less dense, with wider voids. r²SCAN relaxed the cells to zero pressure, though a cube keeps a shear stress of about 1 GPa, and aged them: it put a vacancy (neutral, and +2) or a proton at each O, or a hydride beside each metal atom, relaxed, undid that and relaxed again, and kept any form that was over 0.04 eV lower with no O–O or metal–metal bond. A wider search can still find lower ones. A sputtered or ALD film isn't made so, and its structure may differ.", "known_errors": "An initial-state shift can have the wrong sign beside a defect: in our first 450 or so defects, r²SCAN's hole added 0.4 to 1.0 eV at a hydroxyl, and took 0.3 to 1.0 eV from a metal with trapped electrons, 0.2 ± 0.1 from a hydride's metal and 0.1 ± 0.2 from an O beside a vacancy. Beside a charged defect that was alone, with no free carriers, the shifts would be roughly 0.2 eV higher for each positive charge and lower for each negative one, which can be 100% of them, and that isn't added. The few drawn atoms leave the zero of the shifts with a hole unsure by about 0.04 eV, or 8% of a shift of 0.5 eV. In five defects' cells, a cutoff of 600 eV or four k-points moved r²SCAN's shifts by at most 0.01 eV, or 2% of their mean size. Between gases, such shifts were within about 5% of those of PySCF with all electrons, though each metal had only two or three gases. No larger cell was tried, and no second code has repeated a film.", "lab_check": "Against hydroxyls' measured O 1s shifts in eight crystalline hydroxides and oxyhydroxides, r²SCAN's were 14% (0.16 eV) off on average, mostly too small, which passes our bar of 25%. LAK's and HSE06's were 12% off. In amorphous InGaZnO₄, ZnGa₂O₄ and ZnAl₂O₄, seven separations of O 1s from a metal's line, less the same in that metal's own oxide, were 92% (0.23 eV) off in r²SCAN, which misses that bar, though the sources themselves scatter by 0.1 to 0.3 eV. The shifts of metal–metal bonds in GaSe and InSe had the right sign and were 33% too small, but are too few for a test. No shift at a vacancy or a hydride was checked.", "series": "XPS shifts: added H atoms in amorphous InGaZnO₄ of low density (5.53 g/cm³)", "cell": {"name": "cell 2, site 116", "atoms_with_no_defect": "In24 Ga24 Zn24 O96", "side_Å": 12.94, "film's_density_g/cm³": 5.53}, "charge": "−1", "hydrogen_is": "a hydroxyl", "atoms_within_4_Å_of_the_defect_or_described_below,_by_their_numbers_in_this_cell,_xyz_in_Å": "H 168: 0.00 0.00 0.00; O 100: -0.25 -0.65 0.68; O 138: 0.33 0.53 -1.69; O 112: 2.31 0.01 0.89; Zn 60: -1.95 -1.56 0.16; Zn 64: -1.32 0.32 2.15; In 9: 1.86 -1.75 -0.10; Ga 37: -1.47 0.35 -2.23; Ga 36: 1.01 2.27 -1.44; O 151: -2.05 -1.37 -1.79; O 116: -0.14 1.68 2.77; O 82: -2.91 -0.44 1.38; O 144: 0.17 3.27 -0.12; In 10: 1.96 0.35 2.94; Zn 53: 1.35 -0.15 -3.31; O 84: -2.47 1.85 -1.84; O 160: 0.95 -1.51 3.28; Ga 41: 3.48 1.37 0.45; O 99: 2.77 2.43 -0.89; O 135: -1.59 -3.42 0.78; In 4: 0.09 -3.93 -0.68", "about_this_form": ["Its H is bonded as at charge +1, and metals nearby trap the two further electrons. Except in Ga-rich films with no In, such forms nearly always lie over their site's form at +1 in HSE06, even with the Fermi level at the conduction edge."], "atoms": [{"line": "O 1s of atom 100", "is": "a hydroxyl's O", "neighbours_(and_how_many_O_each_metal_has)": "Zn at 1.99 Å (4 O), Zn at 2.05 Å (4 O), In at 2.50 Å (4 O); H at 0.974 Å", "from_the_defect_Å": 0.97, "in_the_perfect_film": "Zn at 1.94 Å (4 O), In at 2.05 Å (5 O), In at 2.07 Å (5 O)", "moved_from_there_Å": 2.13, "initial-state_shift_in_r²SCAN_eV": -0.07, "of_which_the_change_from_the_perfect_film_eV": 0.25, "shift_with_the_hole_eV": {"r²SCAN": 0.39, "LAK": 0.47, "HSE06": 0.36}}, {"line": "In 3d of atom 4", "is": "a metal with a share of the trapped electrons", "neighbours": "O at 2.16, 2.23, 2.28 and 2.42 Å; nearest metal In at 2.86 Å", "from_the_defect_Å": 3.99, "in_the_perfect_film": "O at 2.05, 2.07, 2.16, 2.21 and 2.30 Å; nearest metal Zn at 2.92 Å", "moved_from_there_Å": 0.33, "s_electrons_gained_in_r²SCAN": 0.14, "initial-state_shift_in_r²SCAN_eV": 0.64, "of_which_the_change_from_the_perfect_film_eV": 0.24, "shift_with_the_hole_eV": {"r²SCAN": 0.09, "LAK": 0.09, "HSE06": 0.08}}, {"line": "In 3d of atom 9", "is": "a metal with a share of the trapped electrons", "neighbours": "O at 2.07, 2.15, 2.25 and 2.50 Å; nearest metal In at 2.86 Å", "from_the_defect_Å": 2.55, "in_the_perfect_film": "O at 2.04, 2.05, 2.07, 2.17 and 2.34 Å; nearest metal Ga at 3.18 Å", "moved_from_there_Å": 0.64, "s_electrons_gained_in_r²SCAN": 0.11, "initial-state_shift_in_r²SCAN_eV": 0.52, "of_which_the_change_from_the_perfect_film_eV": 0.48, "shift_with_the_hole_eV": {"r²SCAN": 0.01, "LAK": -0.03, "HSE06": 0.0}}], "other_atoms_within_4_Å": {"columns": "the atom (and its neighbours), its distance from the defect in Å, its initial-state shift in r²SCAN, and the change in that from the perfect film, in eV", "rows": ["O 138 (Ga2Zn) 1.80 0.55 0.27", "O 112 (In2Ga) 2.47 -0.38 -0.27", "Zn 60 (4 O) 2.50 -0.07 -0.10", "Zn 64 (4 O, was 3 O) 2.54 -0.04 -1.09", "Ga 37 (4 O) 2.70 0.21 0.22", "Ga 36 (4 O) 2.87 0.17 0.13", "O 151 (Ga2Zn) 3.05 0.58 0.29", "O 116 (In2GaZn) 3.24 0.19 -0.32", "O 82 (InZn2) 3.25 -0.70 -0.76", "O 144 (InGaZn2) 3.28 0.10 0.05", "In 10 (6 O) 3.55 -0.35 -0.13", "Zn 53 (4 O) 3.58 -0.02 0.09", "O 84 (InGaZn) 3.60 -0.01 0.07", "O 160 (InGa2) 3.73 0.18 -0.19", "Ga 41 (5 O) 3.77 -0.43 -0.23", "O 99 (Ga2Zn) 3.79 0.13 0.03", "O 135 (In2Zn2) 3.85 0.39 0.23"]}, "initial-state_shifts_in_r²SCAN_of_the_cell's_95_O_other_than_a_hydroxyl's": {"mean_change_from_the_perfect_film_of_the_10_within_4_Å_eV": -0.06, "greatest_eV": {"here": 0.78, "at_the_same_sites_in_the_perfect_film": 0.8}, "number_over_+0.8_eV": {"here": 0, "at_the_same_sites_in_the_perfect_film": 1}}, "rough_addition_to_the_shifts_beside_the_defect_if_it_were_alone,_with_no_background_or_free_carriers,_as_a_point_charge_in_the_film's_calculated_static_permittivity_eV": -0.24, "mean_seconds_for_one_hole_on_16_vCPUs,_with_the_last_two_starting_from_r²SCAN's_orbitals": {"the start in PBEsol": 259, "r²SCAN": 451, "LAK": 517, "HSE06": 2816}, "run_times": ["r²SCAN ground state, with core levels and field gradients, in VASP, 2 runs (168 to 169 atoms): 475 to 1,280 s each on 16 vCPUs (Intel Xeon).", "single points with a core hole in r²SCAN, then LAK, then HSE06, in VASP, 3 runs (169 atoms): 3,104 to 4,734 s each on 16 vCPUs (AMD EPYC).", "LAK ground state, with core levels and field gradients, in VASP (169 atoms): 763 s on 16 vCPUs (AMD EPYC).", "HSE06 ground state, with core levels and field gradients, in VASP (169 atoms): 2,103 s on 16 vCPUs (AMD EPYC)."]}